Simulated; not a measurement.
{"formula": "BiB3O6", "space_group": "Pca2_1", "property": "point defect", "of": {"defect": "interstitial H"}, "method": {"name": "DD-RSH-CAM supercell at one k-point, with the atoms held where r²SCAN left them after a search in PBEsol, and corrected for its size", "program": "VASP 6.6.1, with our DFT code for the band gap and the permittivities, and pydefect 0.10.1 for the correction", "known_error": "Hydrogen's levels were 0.13 eV from measured ones on average in eight semiconductors, though in wide gaps it came out deep where a shallow state is also seen."}, "notes": ["Charges from +1 to −1 were calculated, in a supercell of 160 atoms whose images lie 8.9 Å apart. There, at one mean-value k-point, away from Γ, VASP relaxed eleven defect structures with PBEsol, and then, with r²SCAN, the best at each charge that the defect held. A relaxation stops, often at its first step in the second functional, once it is predicted to gain under 4 meV more in the first or 8 meV in the second, and that gain is counted. One that runs out of steps may have up to 50 meV left. The size correction (after Kumagai and Oba) uses a static permittivity of 16 to 27 by axis.", "VASP then ran DD-RSH-CAM on four of the defect's structures and on the perfect cell, with the atoms held. Those are the states that were stable in r²SCAN or might become so, and the hybrid hasn't tested any other charge. The valence-band top is the perfect cell's highest level, moved by r²SCAN's step from its k-point to the true top, and the gap of 6.5 eV is DD-RSH-CAM's by our DFT code. These values leave out spin–orbit coupling, which narrows the ground state's gap by 1.05 eV. DD-RSH-CAM's share of exact exchange falls from 100% at short range to 24% at long range, which is the inverse of the crystal's electronic permittivity, and is half way between at 0.3 Å.", "The exact exchange is cut off at 7.0 Å, the radius of a sphere of the supercell's volume, but the nearest images lie only 8.9 Å apart. A bond's or an ion's electrons spread over an Å or two, so they partly exchange with their own copies, which lowers the valence band, and can put a level in DD-RSH-CAM too high in the gap by perhaps 0.2 eV.", "Only its likeliest places were calculated, so a lower one may have been missed.", "The remaining notes are on the crystal's structure and ground state.", "With spin–orbit coupling a gap in r²SCAN is usually too narrow, so it needn't be nearer the real one than the gap without."], "caution": "Some of these results are doubtful; see the notes after them.", "values": {"stable_charges": null, "transition_levels": null}, "structure": {"cell": {"a": 18.464, "b": 4.461, "c": 4.288}, "sites": [["Bi", "4a", 0.1622, 0.1548, 0], ["B", "4a", 0.0016, 0.8245, 0.0808], ["B", "4a", 0.0723, 0.6717, 0.5529], ["B", "4a", 0.2128, 0.634, 0.5298], ["O", "4a", 0.0181, 0.8722, 0.7263], ["O", "4a", 0.0602, 0.3617, 0.628], ["O", "4a", 0.0679, 0.7365, 0.2231], ["O", "4a", 0.1458, 0.7572, 0.6621], ["O", "4a", 0.2116, 0.3093, 0.5374], ["O", "4a", 0.2244, 0.7466, 0.2114]], "relaxed_in": "r²SCAN", "starting_structure": "a calculated one from the Materials Project"}, "ground_state": {"method": "r²SCAN", "program": "our DFT code", "energy_above_hull_meV_per_atom": 0, "magnetic_order": "none"}, "notes_on_the_results": {"notes": ["Its levels in DD-RSH-CAM aren't settled, since the exact exchange reaches too far for a supercell of this shape.", "Counting from the valence-band top, the study from r²SCAN's energies, in HSE06's gap of 5.4 eV, has (+1/−1) at 4.24 eV. That puts (+1/−1) 1.13 eV below HSE06's conduction-band bottom.", "These further numbers aren't settled. By DD-RSH-CAM's own states, at +1, 0 and −1, (+1/−1) lies 1.50 eV below the conduction-band bottom, and the metastable (+1/0) lies 1.21 eV below the conduction-band bottom.", "The remaining notes are on the crystal's structure and ground state.", "Without spin–orbit coupling, a wide gap in r²SCAN of an oxide of Bi is typically within about 10% of the measured edge of absorption."]}, "run_times": {"this_property": ["Our DFT code, r²SCAN DFPT permittivity and Born charges with their ground state (40 atoms, 30 k-points, further k-points of its own for the field's response): 37 s on 16 vCPUs (AMD EPYC).", "Our DFT code, RPA@r²SCAN dielectric matrix at one q-point with its ground state (40 atoms, 4 k-points, 1,473 empty bands, 150 eV screening cutoff): 1.9 min on 16 vCPUs (Intel Xeon).", "Our DFT code, DD-RSH-CAM single point (40 atoms, 18 k-points): 75 s on 16 vCPUs (Intel Xeon).", "Our DFT code, DD-RSH-CAM's screened stand-in single point with band energies (40 atoms, 18 k-points, bands at 5 k-points): 2.4 min on 16 vCPUs (Intel Xeon).", "Our DFT code, r²SCAN single point (40 atoms, 30 k-points): 19 s on 4 vCPUs (AMD EPYC).", "Our DFT code, HSE06 single point with band energies (40 atoms, 18 k-points, bands at 5 k-points): 3.0 min on 16 vCPUs (AMD EPYC).", "Our DFT code, r²SCAN single point with band energies (40 atoms, 50 k-points, bands at 4 k-points): 15 s on 16 vCPUs (AMD EPYC).", "Our DFT code, r²SCAN DFPT Γ-point phonons, permittivity and Born charges with their ground state (40 atoms, 30 k-points, further k-points of its own for the field's response): 2.3 min on 16 vCPUs (AMD EPYC).", "pydefect, finite-size charge corrections, 21 runs: 2 to 10 s each on 4 vCPUs (AMD EPYC), summing to 72 s.", "Its runs, timed or not, include those on the perfect crystal, and the semilocal search for the defect's structures."]}}